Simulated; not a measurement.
{"formula": "SrMgZnGa2", "space_group": "I-4m2", "property": "electric field gradients and quadrupole couplings", "method": {"name": "r²SCAN", "program": "dft", "known_error": "In our tests on 74 crystals, 83 quadrupole couplings of various elements lay typically 10% from the measured ones, and within 25% four times in five, though small ones can be far off."}, "notes": ["The gradients are for atoms at rest. Vzz is the tensor's principal value of largest size. A coupling is the size of eQVzz/h, for the isotope's tabulated quadrupole moment Q (Stone, IAEA, INDC(NDS)-0833, 2021)."], "caution": "Some of these results are doubtful; see the notes after them.", "values": {"sites": {"Sr": {"Vzz_1e21_V_per_m2": 3.46, "asymmetry": 0.0, "isotope": "87Sr", "quadrupole_coupling_size_MHz": 25.5, "highest_NQR_line_MHz": 4.25}, "Mg": {"Vzz_1e21_V_per_m2": -0.67, "asymmetry": 0.0, "isotope": "25Mg", "quadrupole_coupling_size_MHz": 3.23, "highest_NQR_line_MHz": 0.97}, "Zn": {"Vzz_1e21_V_per_m2": -0.5, "asymmetry": 0.0, "isotope": "67Zn", "quadrupole_coupling_size_MHz": 1.48, "highest_NQR_line_MHz": 0.443}, "Ga": {"Vzz_1e21_V_per_m2": -1.3, "asymmetry": 0.67, "Vzz_axis": "at right angles to c", "isotope": "69Ga", "quadrupole_coupling_size_MHz": 5.38, "highest_NQR_line_MHz": 2.88}}}, "structure": {"cell": {"a": 4.413, "c": 11.246}, "sites": [["Sr", "2a", 0, 0, 0], ["Mg", "2c", 0, 0.5, 0.25], ["Zn", "2d", 0, 0.5, 0.75], ["Ga", "4e", 0, 0, 0.3881]], "relaxed_in": "r²SCAN", "starting_structure": "a calculated one from the Open Quantum Materials Database"}, "ground_state": {"method": "r²SCAN", "program": "dft", "energy_above_hull_meV_per_atom": 24, "magnetic_order": "none"}, "notes_on_the_results": {"notes": ["By Löwdin's projections, Ga's p orbital along the axis of Vzz holds 1.01 electrons, and the two across it 0.95 each on average. These counts move charge from anions to cations, so they compare only between sites with like neighbours, and to about 0.03 electron. In our tests an imbalance of under 0.2 electron followed the gradient poorly.", "At Sr, Mg and Zn, a coarser mesh of k-points may change the gradient by up to a quarter, or by 0.04 × 10²¹ V/m² where it is small."]}, "run_times": {"this_property": ["r²SCAN single point with electric field gradients (5 atoms, 4,000 k-points): 17 s on 16 vCPUs (AMD EPYC).", "r²SCAN single point with electric field gradients (5 atoms, 1,600 k-points): 22 s on 4 vCPUs (AMD EPYC).", "r²SCAN single point (5 atoms, 864 k-points): 23 s on 4 vCPUs (AMD EPYC).", "Together these used 7.5 vCPU-minutes."]}}